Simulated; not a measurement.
{"formula": "Sc12Co5In", "space_group": "Immm", "property": "relaxed structure and formation energy", "method": {"name": "r²SCAN", "program": "dft", "known_error": "On magnetic metals in our tests, it missed measured formation enthalpies by 0.08 eV per atom and volumes by 2% on average. Its competing phases and elements may have used any of our builds. Put on one zero, their energies agreed within 0.13 meV per atom in nine of ten, but about one magnetic run in fifty ended in another state."}, "notes": ["A learned potential took the relaxation's first steps, and DFT finished it. No distortion of lower symmetry was looked for, except any that an order of spins or orbitals brings, so the crystal may be unstable against one.", "The hull is built from a list of measured and predicted phases of these elements, in the same method. Most of those were relaxed by a learned potential and then loosely by DFT, which in a few left the potential's cell as it was.", "In our tests the cohesive energies of 22 transition metals missed by 0.4 eV per atom on average, and a compound carries its elements' errors in proportion.", "The states at the Fermi level are averaged over about 0.1 eV.", "A label such as Sc1 counts that element's sites, in the structure's order.", "The formation energy is relative to hcp Sc (ferromagnetic in r²SCAN, unlike the real metal; the moments lower that metal by about 40 meV per Sc atom), ferromagnetic fcc Co (lower in r²SCAN than its usual form) and tetragonal In.", "Our list of phases has no other structure of this formula, so none was compared.", "r²SCAN puts the magnetic metals Cr, Fe and Co too low in energy beside many of their compounds, so one that has been made can seem unstable, most of all where that element is among its competing phases. In our tests, the formation energies of CoSb, Co₂P, Zr₂Co, HfCo₂, FeGe, FeSi and Cr₃Si lay about 0.1 to 0.2 eV per atom above measured ones, but those of Pt's alloys with Cr or Fe (CrPt₃, FePt, FePt₃ and Fe₃Pt) lay about as far below.", "r²SCAN can give a metal moments that are too large, or that the real one lacks, and can choose the wrong order."], "caution": "Some of these results are doubtful; see the notes after them.", "values": {"formation_energy_eV_per_atom": -0.242, "energy_above_hull_meV_per_atom": 6, "cohesive_energy_eV_per_atom": 4.37, "band_gap_eV": 0.0, "states_at_fermi_level_per_eV_per_atom": 0.5, "unenhanced_sommerfeld_coefficient_mJ_per_K2_per_mol_of_atoms": 1.17, "density_g_per_cm3": 4.49, "volume_Å3_per_atom": 19.5, "magnetic_order": "ferrimagnetic", "kind_of_order_is_decided_in_this_method": false, "net_moment_μB_per_formula_unit": 0.02, "dimensions_of_bonding": 3, "is_polar": false, "nearest_neighbours_Å": {"Co–Co": 2.15, "Sc–Co": 2.5, "Sc–In": 3.1}, "neighbours": {"Sc1": "3 Co (1 at 2.50 and 2 at 2.69 Å), 1 In at 3.14 Å and 10 Sc at 3.17 to 3.46 Å", "Sc2": "3 Co (1 at 2.54, 1 at 2.67 and 1 at 3.03 Å, the nearest two 77° apart), 1 In at 3.10 Å and 9 Sc at 3.17 to 3.46 Å", "Sc3": "4 Co (2 at 2.72, 1 at 2.93 and 1 at 2.94 Å), 9 Sc at 3.19 to 3.36 Å and 1 In at 3.34 Å", "Co1": "8 Sc (4 at 2.67 and 4 at 2.93 Å)", "Co2 and Co3": "1 Co at 2.15 to 2.24 Å and 8 Sc at 2.50 to 3.03 Å", "In": "12 Sc (4 at 3.10, 4 at 3.14 and 4 at 3.34 Å) [icosahedron]"}, "lowest_mixture_of_other_formulas": [{"formula": "ScCo", "space_group": "Pm-3m", "share_of_atoms": 0.556, "formation_energy_eV_per_atom": -0.295, "structure_is_from": "the Materials Project"}, {"formula": "Sc3In", "space_group": "P6_3/mmc", "share_of_atoms": 0.222, "formation_energy_eV_per_atom": -0.382, "structure_is_from": "the Materials Project"}, {"formula": "Sc", "share_of_atoms": 0.222}], "energy_above_that_mixture_meV_per_atom": 6}, "structure": {"cell": {"a": 8.735, "b": 8.701, "c": 9.234}, "sites": [["Sc", "8l", 0, 0.3012, 0.3125], ["Sc", "8m", 0.1981, 0, 0.2209], ["Sc", "8n", 0.1854, 0.2809, 0], ["Co", "2a", 0, 0, 0], ["Co", "4e", 0.3718, 0, 0], ["Co", "4j", 0.5, 0, 0.3833], ["In", "2c", 0.5, 0.5, 0]], "relaxed_in": "r²SCAN", "before_relaxation": {"source": "a calculated one from the Alexandria database", "space_group": "Immm", "cell": {"a": 8.616, "b": 8.735, "c": 9.279}, "sites": [["Sc", "8l", 0, 0.3021, 0.3147], ["Sc", "8m", 0.1948, 0, 0.2212], ["Sc", "8n", 0.1845, 0.2786, 0], ["Co", "2a", 0, 0, 0], ["Co", "4e", 0.3639, 0, 0], ["Co", "4j", 0.5, 0, 0.3815], ["In", "2c", 0.5, 0.5, 0]]}}, "notes_on_the_results": {"notes": ["The relaxed crystal is itself among the listed phases, one from Alexandria.", "The magnetic order is undecided, since the lowest states are too close to rank with confidence."]}, "run_times": {"relaxation_and_ground_state": ["The learned potential PET-OMat, first guess at the structure, which DFT may not use (18 atoms): 10 s on 4 vCPUs (AMD EPYC).", "r²SCAN single point (18 atoms, 3×3×3 k-mesh, spin-polarised): 26 s on 4 vCPUs (Intel Xeon 6975P-C).", "r²SCAN single point (18 atoms, 256 k-points, spin-polarised): 58 s on 16 vCPUs (AMD EPYC).", "r²SCAN relaxation (18 atoms, 108 k-points, spin-polarised, 6 steps): 6 s on one H100 GPU.", "r²SCAN single point (18 atoms, 5×5×5 k-mesh, light settings): 24 s on 4 vCPUs (AMD EPYC).", "r²SCAN single point, 17 runs (spin-polarised): from 19 s (18 atoms, 5×5×5 k-mesh, light settings) to 8.1 min (72 atoms, 48 k-points, light settings) on 16 vCPUs (AMD EPYC), summing to 31 min.", "r²SCAN relaxation (72 atoms, 36 k-points, spin-polarised, 5 steps): 8.8 min on 16 vCPUs (AMD EPYC).", "r²SCAN single point with band energies (18 atoms, 256 k-points, bands at 153 k-points, spin-polarised): 2.0 min on 16 vCPUs (AMD EPYC).", "Together these used 11 vCPU-hours and 6 s of an H100."]}}